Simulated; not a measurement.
{"property": "capture of carriers at a defect's level", "host": "β-Si₃N₄", "formula": "Si3N4", "space_group": "P6_3/m", "defect": "B on a site of Si next to Mg on a site of Si", "symbol": "B_Si–Mg_Si", "level": "(0/-1)", "method": "Every value is calculated by DFT, and not measured, in our plane-wave PAW DFT code. Each is under its method's name: the screened hybrid HSE06; DD-r²SCAN, which is r²SCAN with a share of 1/ε∞ = 0.248 of unscreened exact exchange; the middle-range hybrid HISS; or plain r²SCAN, whose gap is too narrow. The cell has 168 sites, on r²SCAN's lattice, with one mean-value k-point and smooth cutoffs centred on 480 eV (HSE06 and HISS) and 510 eV (DD-r²SCAN and r²SCAN). Each charge's start came from a search of many sites, shapes and spins in r²SCAN and HSE06, on an earlier build. HSE06 relaxed those starts. To find two states that a downhill path joins, one charge's structure is then given the other charge and relaxed. Each method relaxed both states at those spins, and followed each along the line through the minima, with closed shells kept unpolarised. Lower electronic states were searched for at both minima's structures, and not at the other points. The points take a looser SCF tolerance than the default, which moved a test's energy by under 0.2 meV. Where the carrier leaves its orbital on the defect, the difference of the two curves is extended as a straight line. Levels have Kumagai and Oba's correction (Phys. Rev. B 89, 195205), and count from that method's own band edges. The ions beyond the cell are added, as a second vibration that a point charge displaces, to the relaxation energies, Huang–Rhys factors, light, barriers and cross-sections. Cross-sections follow Alkauskas, Yan and Van de Walle (Phys. Rev. B 90, 075202), on each method's anharmonic curves. All take HSE06's electron–phonon coupling with the bands within 26 meV of the edge, uncorrected for the cell's charge, and a point charge's Sommerfeld factor at HSE06's harmonic mean mass. That analysis is by our own code. There is no spin–orbit coupling, dispersion term, vibrational entropy or narrowing of the gap by vibrations.", "lab_check": {"result": "This kind missed most of the marks that were set before it was compared with measurements. Only its levels passed. The figures are HSE06's, mostly for Si, Ge and GaN, and no gate oxide or silicon nitride was checked.", "levels": "Passed in HSE06 and DD-r²SCAN, and missed in the other two. 55 of 57 were found, and missed by 0.13 eV on average (10% of the gap), and by up to 0.67. DD-r²SCAN's missed by 0.13, HISS's by 0.18 and r²SCAN's by 0.28. Differences within a host missed by 0.14 eV, which is 90% of their mean size, though those over 0.2 eV had the right sign in 93% of pairs. The only three in oxides (Ga₂O₃ and ZnO) were all about 0.4 eV too shallow (34 to 71% of their depth). HSE06's gaps of GaN and AlN are 8% too narrow, and the other hybrids' 5 to 16% too wide. Oxides' gaps may be further off.", "relaxation_energies": "Missed. 20 were too large by 0.17 eV on average (53% of the measured mean), as an offset and not a factor, and the other hybrids' were larger still. In GaN about 0.07 eV of that comes from how the measured ones are defined. Changes within a host were good to 28%, and those over 0.1 eV had the right sign in 96% of pairs. Ten phonon energies were 37% too low, largely as they leave out the ions beyond the cell.", "light": "Missed. All 16 energies were too low, by 0.45 eV on average (17%; DD-r²SCAN's missed by 12% and HISS's by 11%) and by up to 1.3 in ZnO, though changes over 0.2 eV within a host all had the right sign. Ten widths in GaN were within 11% on average, but their order was unreliable.", "cross_sections": "Missed badly. 30 of 44 got a value. The 16 that release under three times their relaxation energy were off by a median factor of 10, and by up to 10⁵. The other 14 were off by a median factor of about 6,000, and by up to 10¹⁰ or more, nearly all too low, as were all 7 at attractive centres.", "barriers": "Missed. The cross-sections' own had a value for only 11, which missed by 0.02 eV on average, or as much as their size. Of the 16 classical barriers on the curves, 8 were under 0.1 eV, and the rest were 0.12 to 2.3 eV. So a high barrier or a small cross-section here doesn't show that the real capture is slow."}, "known_error": "A random sample, of 69 levels of 25 defects, was repeated in HSE06 in a cell about twice as large, at one k-point. In gaps over 2 eV the levels moved by 0.3% of the gap on average, the relaxation energies by 1.5% of their mean and the barriers by 5% of theirs. In narrower gaps those were 1.3%, 7% and 27%, the last mostly in a few cases. Cross-sections typically moved under twofold, but at worst by over 10⁵ (in Ge). By the later, fuller set of those repeats, about one in nine distances between the minima, and one in seven Huang–Rhys factors, moved by 10% or more. Searching 26 crossings in all coordinates changed their barriers by about 20% of their mean, and lowered 5 by over 0.1 eV. In a small cell, VASP's HSE06 repeated 172 sums of the two relaxation energies to 0.3% of their mean in the wider gaps, and to 0.5% in the narrower. In one more it ended in another electronic state, and was 55% higher. A barrier that rests on an extended curve is rough. Searching 61 defects again, with three times the random moves, found a lower state at 7 of their 183 stable charges (4%).", "definitions": "Q is the mass-weighted distance along the straight line from the higher charge's minimum (x = 0) to the lower's (x = 1). A charge's relaxation energy is its energy at the other's structure above its own minimum. Its phonon energy is from the cell's curvature along Q about that minimum, and its Huang–Rhys factor counts the phonons in its relaxation. A barrier on the curves is the least classical energy at which the two states meet, with the carrier at its band's edge. Tunnelling or a crossing off the line can make a real activation energy far lower, and a repulsive centre's field adds to it. Marcus's is (released − λ)²/4λ, for the mean relaxation energy λ, where the two are within twofold. A capture is inverted if it releases more than the final charge's relaxation energy. Light's energies are vertical ones, between the level and that band's edge. They're given where they lie in the gap and both charges keep the carrier on the defect, and don't show that it glows. A width is at half height, for a Gaussian. It takes one vibration along the line for all those in the cell, and so is narrower than they would give wherever soft and stiff ones both take part. A cross-section is for direct capture by many phonons alone, into one final structure, and is the coefficient over √(3kT/m), with the density-of-states mass. It leaves out capture through excited or hydrogen-like states, other vibrations, Auger capture and light, so a real one can be far larger. The carrier is taken to be in its band, though many oxides trap holes by themselves. A host's atom between the sites, with an empty site beside it, has sometimes just swung aside by about 1 Å, with its bonds whole. A small v is a vacancy.", "notes_with_values_in_HSE06_unless_they_name_another_method": ["Some of these results are doubtful; see the notes after them."], "band_gap_eV": {"HSE06": 5.77, "DD-r²SCAN": 6.95, "HISS": 6.62, "r²SCAN": 4.99}, "level_above_valence_band_eV": {"HSE06": 0.38, "DD-r²SCAN": 0.93, "HISS": 0.81}, "distance_between_the_minima_u½Å": {"HSE06": 0.92, "DD-r²SCAN": 1.0, "HISS": 1.03}, "longest_move_of_an_atom_Å": {"HSE06": 0.1, "DD-r²SCAN": 0.11, "HISS": 0.11}, "part_of_each_relaxation_energy_from_ions_beyond_the_cell_eV": 0.21, "states": [{"charge": 0, "net_spin_μB": 1, "structure_in_HSE06": "One Mg lies on a 4-fold site of Si, with 4 N at 1.92 to 2.00 Å. One B lies on a 4-fold site of Si, with 4 N at 1.57 to 1.61 Å. Those two atoms are 3.12 Å apart.", "relaxation_is_a_rough_one_from_an_extended_curve_in": "HSE06, DD-r²SCAN and HISS", "relaxation_energy_eV": {"HSE06": 0.5, "DD-r²SCAN": 0.7, "HISS": 0.87}, "phonon_energy_meV": {"HSE06": 60, "DD-r²SCAN": 70, "HISS": 73}, "Huang_Rhys_factor": {"HSE06": 6.5, "DD-r²SCAN": 8.7, "HISS": 11.0}}, {"charge": -1, "net_spin_μB": 2, "structure_in_HSE06": "One Mg lies on a 4-fold site of Si, with 4 N at 1.93 to 2.01 Å. One B lies on a 4-fold site of Si, with 4 N at 1.57 to 1.61 Å. Those two atoms are 3.14 Å apart.", "relaxation_energy_eV": {"HSE06": 0.71, "DD-r²SCAN": 0.9, "HISS": 0.98}, "phonon_energy_meV": {"HSE06": 76, "DD-r²SCAN": 80, "HISS": 82}, "Huang_Rhys_factor": {"HSE06": 8.1, "DD-r²SCAN": 10.0, "HISS": 11.0}}], "electron_capture": {"reaction": "B_Si–Mg_Si(0) + e⁻ → B_Si–Mg_Si(-1)", "centre": "neutral", "energy_released_eV": {"HSE06": 5.39, "DD-r²SCAN": 6.03, "HISS": 5.81}, "barrier_rests_on_an_extended_curve_in": "HSE06, DD-r²SCAN and HISS", "barrier_on_the_curves_eV": {"HSE06": "over 2.5", "DD-r²SCAN": "over 2.5", "HISS": "over 2.5"}, "Marcus's_barrier_eV": {"HSE06": "over 2.5", "DD-r²SCAN": "over 2.5", "HISS": "over 2.5"}, "emitted_light_eV": {"HSE06": 4.68, "DD-r²SCAN": 5.12, "HISS": 4.83}, "its_width_at_0_K_eV": {"HSE06": 0.55, "DD-r²SCAN": 0.65, "HISS": 0.69}, "doubts_on_the_cross_section": "In HSE06 the capture releases over three times its relaxation energy, where one vibration gives far too little, and other routes usually take over. The coupling along the line is very weak, as it is where symmetry forbids it, so other vibrations, or a band just past the edge, may carry the capture.", "direct_multiphonon_cross_section_at_300_K_cm²": {"HSE06": "under 1e-24", "DD-r²SCAN": "under 1e-24", "HISS": "under 1e-24"}, "in_HSE06": {"coupling_eV_per_u½Å": 0.0005, "coupling_taken_at": "B_Si–Mg_Si(0)", "Sommerfeld_factor_at_300_K": 1.0}}, "hole_capture": {"reaction": "B_Si–Mg_Si(-1) + h⁺ → B_Si–Mg_Si(0)", "centre": "attractive", "energy_released_eV": {"HSE06": 0.38, "DD-r²SCAN": 0.93, "HISS": 0.81}, "barrier_rests_on_an_extended_curve_in": "HSE06, DD-r²SCAN and HISS", "barrier_on_the_curves_eV": {"HSE06": 0.01, "DD-r²SCAN": 0.02, "HISS": 0.0}, "Marcus's_barrier_eV": {"HSE06": 0.02, "DD-r²SCAN": 0.0, "HISS": 0.0}, "absorbed_light_that_frees_the_carrier_eV": {"HSE06": 1.08, "DD-r²SCAN": 1.83, "HISS": 1.8}, "doubts_on_the_cross_section": "A value over 4.2e-14 cm² passes what s-wave scattering allows at 300 K, so it only shows that the capture is very fast.", "direct_multiphonon_cross_section_at_300_K_cm²": {"HSE06": 1.9e-12, "DD-r²SCAN": 1.7e-12, "HISS": 2.1e-12}, "its_range_among_the_hybrids_in_decades": 0.1, "in_HSE06": {"coupling_eV_per_u½Å": 0.22, "coupling_taken_at": "B_Si–Mg_Si(0)", "Sommerfeld_factor_at_300_K": 21.0, "coefficient_at_300_K_cm³_per_s": 2.2e-05, "cross_section_cm²": {"150 K": 3.8e-12, "450 K": 1.2e-12}, "its_activation_energy_near_300_K_eV": -0.03}}, "agreement_between_methods": {"the_level_lies": {"in the gap's lower half": "HSE06, DD-r²SCAN and HISS"}, "the_lower_barrier_on_the_curves_is": {"the hole's": "HSE06, DD-r²SCAN and HISS"}, "the_electron's_capture_is": {"inverted": "HSE06, DD-r²SCAN and HISS"}, "the_hole's_capture_is": {"not inverted": "HSE06 and HISS", "inverted": "DD-r²SCAN"}, "range_of_λ_among_the_hybrids_as_percent_of_its_mean": 42}, "atoms_in_HSE06": {"orbital_that_takes_the_carrier": "By Löwdin's projections at x = 0.5 and one k-point, which can make like atoms differ, it has 45% on N6 (mostly p), and 13% on the half of the atoms that is furthest from the defect.", "bonds_and_near_distances_that_change_most_Å_from_0_to_-1": ["N6–Si2 1.744 → 1.658", "Si1–N6 1.724 → 1.648", "N6–Mg1 1.996 → 1.930", "Si2–N10 1.712 → 1.743", "Si1–N8 1.728 → 1.758", "N9–Si2 1.731 → 1.757"], "columns": "atom | place at x = 0, in Å from the defect's middle | move to x = 1, in Å | moments at x = 0 and 1, in μB | Bader charges likewise", "nearest_atoms": ["Mg1 | -0.58 1.45 0.02 | 0.00 0.03 -0.04 | 0.02 0.03 | 1.70 1.70", "B1 | 0.58 -1.45 -0.02 | 0.00 0.01 0.00 | 0.03 0.03 | 2.27 2.27", "N1 | 0.85 0.09 -0.03 | -0.01 0.00 0.00 | 0.69 0.69 | -1.70 -1.70", "N2 | 2.00 -2.13 -0.02 | 0.00 0.00 0.00 | 0.00 0.00 | -2.34 -2.34", "N3 | -0.26 -1.80 1.31 | 0.00 0.00 0.00 | 0.05 0.05 | -2.29 -2.29", "N4 | -0.26 -1.79 -1.36 | 0.00 -0.01 0.00 | 0.05 0.05 | -2.29 -2.29", "N5 | -0.74 2.50 1.61 | 0.00 0.00 0.00 | 0.02 0.02 | -2.37 -2.37", "N6 | -0.71 2.51 -1.67 | -0.03 -0.01 0.01 | -0.62 0.02 | -1.80 -2.37", "N7 | -2.23 0.34 -0.02 | 0.01 -0.02 0.00 | 0.62 0.63 | -1.80 -1.80", "Si1 | -0.69 1.44 -3.02 | -0.02 0.04 0.07 | -0.03 0.01 | 3.19 3.19", "Si2 | -0.89 4.23 -1.50 | -0.02 -0.09 -0.01 | -0.04 0.00 | 3.19 3.19", "N8 | 0.70 0.42 -2.85 | -0.01 0.00 -0.01 | 0.01 0.05 | -2.35 -2.36", "N9 | -1.74 4.57 -0.03 | 0.01 0.02 0.01 | -0.02 0.00 | -2.37 -2.39", "N10 | 0.72 4.81 -1.47 | -0.02 0.00 0.00 | -0.01 0.00 | -2.39 -2.39"]}, "curves_in_HSE06": {"columns": "x | Q in u½Å | the cell's energy in eV above its own minimum, of B_Si–Mg_Si(0) | of B_Si–Mg_Si(-1). Brackets mark a point that the curve leaves out, as one charge's electrons are changing their state there or before it, and a dash one that wasn't obtained.", "points": ["-2.53 | -2.33 | 2.583 | (3.638)", "-1.84 | -1.69 | 1.390 | (2.374)", "-1.20 | -1.11 | 0.601 | (1.517)", "-0.67 | -0.62 | 0.184 | (1.018)", "0.00 | 0.00 | 0.000 | 0.499", "0.25 | 0.23 | 0.021 | 0.301", "0.50 | 0.46 | 0.068 | 0.140", "0.75 | 0.69 | (0.105) | 0.036", "1.00 | 0.92 | (0.129) | 0.000", "1.50 | 1.38 | (0.309) | 0.153", "1.97 | 1.82 | (0.772) | 0.615", "2.45 | 2.26 | (1.566) | 1.414", "2.94 | 2.71 | (2.758) | 2.616"]}, "host_crystal": {"primitive_cell_Å": ["0.0000 0.0000 -2.9061", "3.8027 -6.5865 0.0000", "-7.6055 0.0000 0.0000"], "supercell_matrix": [[0, 2, 1], [0, 1, -1], [-4, -1, 0]], "nearest_image_Å": 13.2, "means_over_directions_in_r²SCAN": {"optical_permittivity": 4.02, "static_permittivity": 7.75, "mean_longitudinal_optical_phonon_meV": 130}, "masses_of_one_band_and_valley_in_HSE06": {"electron": {"density_of_states": 0.71, "harmonic_mean": 0.47}, "hole": {"density_of_states": 1.0, "harmonic_mean": 0.96}}}, "notes_on_the_results": {"notes_with_values_in_HSE06_unless_they_name_another_method": ["This B_Si–Mg_Si(0) lies 0.70 eV above the lowest that was found at that charge, and so is metastable. The level between the two charges' lowest states is at 1.08 eV from the valence band's edge.", "B_Si–Mg_Si(0) has opposed moments, and may be a broken-symmetry stand-in for its true spin state.", "B_Si–Mg_Si(-1) is never the lowest charge (a negative U), by at least 0.01 eV: 0 and -2 are equal at 1.07 eV from the valence band's edge.", "In the search for starts B_Si–Mg_Si(-1) had another spin within 0.1 eV, so its spin is undecided.", "In HSE06, DD-r²SCAN and HISS B_Si–Mg_Si(-1) changes its electronic state on the way to the conduction band, probably as its remaining hole hops to the carrier's atom. Its curve is extended from before that change.", "In r²SCAN a carrier spread over the cell on relaxing, so there are no values."]}, "run_times": ["HSE06 relaxation and search for lower electronic states in our DFT code, 4 runs (168 atoms): 20 to 42 s each on one H100.", "HSE06 in our DFT code: both charges' relaxations, the points of both curves, and the searches for lower electronic states (168 atoms): 179 s on one H100.", "HSE06 relaxation of the perfect supercell, and band edges in the primitive cell, in our DFT code (168 atoms): 27 s on one H200.", "HSE06 electron–phonon couplings with the band edges in our DFT code (168 atoms): 75 s on one H100.", "DD-r²SCAN in our DFT code: both charges' relaxations, the points of both curves, and the searches for lower electronic states (168 atoms): 224 s on one H100.", "DD-r²SCAN relaxation of the perfect supercell, and band edges in the primitive cell, in our DFT code (168 atoms): 17 s on one H200.", "HISS in our DFT code: both charges' relaxations, the points of both curves, and the searches for lower electronic states (168 atoms): 242 s on one H100.", "HISS relaxation of the perfect supercell, and band edges in the primitive cell, in our DFT code (168 atoms): 37 s on one H200.", "r²SCAN in our DFT code: both charges' relaxations, the points of both curves, and the searches for lower electronic states (168 atoms): 566 s on 32 vCPUs (Intel Xeon 6975P-C).", "r²SCAN relaxation of the perfect supercell, and band edges in the primitive cell, in our DFT code (168 atoms): 12 s on 32 vCPUs (AMD EPYC)."]}